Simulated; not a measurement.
{"material": "amorphous Ta₀.₈Zr₀.₂O₂.₄ on Si", "family": "amorphous insulators on silicon, germanium and other cubic channels", "design": {"channel": "Si", "host": "Ta", "guest": "Zr", "share": 0.2, "nitrogen": 0}, "what": "one cell of amorphous Ta₀.₈Zr₀.₂O₂.₄", "formula": "Ta24Zr6O72", "method": "Quenched from the melt with the learned potential PET-MAD, which also gave the vibrations, and relaxed with its cell in r²SCAN (our DFT code). The gap with vibrations is from one snapshot, so its difference from the gap at rest is noisy. A gap is at Γ. It passes over one filled level for every 20 anions, and up to as many empty ones that are spread over fewer than ten atoms. The optical permittivity is from r²SCAN in VASP.", "check_against_measurements": {"summary": "This method failed its check, against internal photoemission from one group on 12 channels and photoemission from seven groups on silicon. Between channels, a change in the insulator's conduction edge over the channel's valence edge was 0.68 eV off (root mean square), where 0.5 was allowed and predicting no change gives 0.70. A change of insulator was 0.69 eV off for electrons, against 0.64, and 0.87 for holes, against 0.92. Without silica, both were about twice as far off as predicting no change. Against internal photoemission, the conduction edges of insulators other than silica lay 0.5 eV too low on silicon, on average, and 0.5 eV too high on germanium. Barriers for holes were 0.7 eV too high on average, and Al₂O₃'s and HfO₂'s on silicon 0.9 to 2.3 eV too high. Nine of the alloy channels weren't compared, SiGe among them. The channel's gap, which the barrier for electrons subtracts, is unchecked, as are the density, the permittivity and the bonds.", "properties": {}}, "caveats": ["By our own rule, a cell is partly crystallised if its cations' strongest Bragg peak is over half a perfect crystal's. Glassy ones have 0.15 to 0.4 of it, and some lie between.", "The hybrid's gaps of these glasses can miss those of real films by about 2 eV either way. Silica's is 9.9 eV against a measured 8.9 (Afanas'ev and Stesmans, 2000)."], "quench_ps": 13.8, "partly_crystallised": false, "density_g_cm3": 6.505, "optical_permittivity_zz": 3.984, "gap_ev": {"r2scan": 4.021, "hse06": 5.082, "dielectric_dependent_pbe0": 5.86, "dielectric_dependent_pbe0_with_vibrations": 5.238}, "cations": {"Ta": {"anions_around": 5.667, "median_bond_angstrom": 1.954}, "Zr": {"anions_around": 6.167, "median_bond_angstrom": 2.077}}, "largest_force_left_ev_angstrom": 0.032, "structure_from_learned_potential": {"lattice_angstrom": [[11.737, 0.0, 0.0], [0.0, 11.737, 0.0], [0.0, 0.0, 11.737]], "sites_fractional": [["O", 0.2658, 0.3547, 0.91], ["Ta", 0.7819, 0.5369, 0.1193], ["Ta", 0.3228, 0.0368, 0.8956], ["Ta", 0.4575, 0.6582, 0.0589], ["O", 0.8206, 0.6033, 0.5048], ["O", 0.9904, 0.4642, 0.596], ["O", 0.5298, 0.2245, 0.2349], ["Ta", 0.9509, 0.6272, 0.6206], ["Ta", 0.329, 0.423, 0.4659], ["O", 0.1538, 0.42, 0.1437], ["O", 0.3865, 0.3804, 0.1145], ["O", 0.3162, 0.1594, 0.7976], ["Ta", 0.0691, 0.9575, 0.3695], ["Zr", 0.4179, 0.6103, 0.7835], ["O", 0.7035, 0.2872, 0.8291], ["O", 0.9748, 0.3145, 0.3338], ["O", 0.2197, 0.1079, 0.0186], ["O", 0.8056, 0.1864, 0.1851], ["Ta", 0.994, 0.3462, 0.6999], ["O", 0.8141, 0.001, 0.5948], ["Zr", 0.5375, 0.8784, 0.744], ["Ta", 0.8613, 0.9211, 0.9665], ["O", 0.1031, 0.874, 0.7041], ["O", 0.4733, 0.323, 0.7696], ["O", 0.4006, 0.0158, 0.244], ["O", 0.3094, 0.6122, 0.1043], ["O", 0.7008, 0.3944, 0.1569], ["O", 0.7789, 0.7917, 0.9389], ["O", 0.916, 0.9589, 0.8131], ["Ta", 0.7013, 0.6542, 0.8446], ["O", 0.9025, 0.2224, 0.6562], ["O", 0.2791, 0.7085, 0.8201], ["Zr", 0.4389, 0.7034, 0.4862], ["O", 0.0244, 0.6868, 0.5009], ["O", 0.433, 0.0341, 0.0082], ["O", 0.0163, 0.5787, 0.3052], ["O", 0.6857, 0.0404, 0.3853], ["Ta", 0.5055, 0.0928, 0.1493], ["O", 0.5901, 0.6354, 0.4647], ["O", 0.5872, 0.9287, 0.5896], ["O", 0.383, 0.9301, 0.7943], ["O", 0.5475, 0.4351, 0.5675], ["Ta", 0.6624, 0.1488, 0.8984], ["O", 0.6306, 0.0071, 0.1751], ["O", 0.6357, 0.2206, 0.6237], ["O", 0.8297, 0.9283, 0.1363], ["Ta", 0.0666, 0.4352, 0.275], ["O", 0.519, 0.7197, 0.9069], ["O", 0.6916, 0.5843, 0.9948], ["Ta", 0.1488, 0.7938, 0.8307], ["O", 0.7908, 0.2356, 0.4109], ["O", 0.3192, 0.4844, 0.7336], ["Zr", 0.5222, 0.3952, 0.2086], ["O", 0.7107, 0.4298, 0.3635], ["O", 0.4492, 0.7414, 0.6553], ["O", 0.0245, 0.7459, 0.922], ["O", 0.576, 0.1914, 0.019], ["O", 0.5419, 0.5669, 0.1569], ["O", 0.8886, 0.7832, 0.646], ["Ta", 0.1455, 0.9919, 0.0935], ["O", 0.782, 0.0644, 0.9608], ["O", 0.2261, 0.9213, 0.3729], ["O", 0.7938, 0.6405, 0.2357], ["O", 0.1415, 0.5408, 0.95], ["O", 0.0094, 0.9538, 0.0256], ["Ta", 0.9448, 0.9261, 0.6572], ["Ta", 0.2733, 0.463, 0.0314], ["Ta", 0.643, 0.9014, 0.4452], ["O", 0.5957, 0.0359, 0.8121], ["O", 0.2298, 0.8688, 0.1517], ["O", 0.2027, 0.9172, 0.9234], ["Ta", 0.682, 0.5052, 0.4992], ["O", 0.6006, 0.5391, 0.7736], ["O", 0.0344, 0.9796, 0.5252], ["Ta", 0.3066, 0.3245, 0.7549], ["O", 0.91, 0.5709, 0.025], ["Ta", 0.6141, 0.362, 0.7036], ["O", 0.3348, 0.7245, 0.3517], ["O", 0.912, 0.03, 0.3387], ["Ta", 0.8168, 0.3207, 0.2771], ["O", 0.4067, 0.5361, 0.9415], ["O", 0.8441, 0.6056, 0.7883], ["Ta", 0.3471, 0.8589, 0.2664], ["O", 0.7679, 0.8138, 0.4068], ["O", 0.9047, 0.4313, 0.185], ["O", 0.1031, 0.0528, 0.234], ["O", 0.3415, 0.5675, 0.5234], ["O", 0.6707, 0.7737, 0.7455], ["O", 0.4435, 0.7954, 0.1435], ["Zr", 0.9012, 0.6984, 0.3648], ["O", 0.1412, 0.2985, 0.7102], ["O", 0.0062, 0.825, 0.3158], ["O", 0.4429, 0.4155, 0.3572], ["Ta", 0.7895, 0.0372, 0.2426], ["Zr", 0.7759, 0.1613, 0.5572], ["Ta", 0.0013, 0.578, 0.8954], ["O", 0.7527, 0.4264, 0.6252], ["O", 0.0622, 0.6378, 0.7415], ["O", 0.3251, 0.3141, 0.5787], ["O", 0.1901, 0.4173, 0.3847], ["O", 0.968, 0.4193, 0.837], ["O", 0.5054, 0.8507, 0.3822]]}, "structure_after_r2scan": {"lattice_angstrom": [[10.904, -0.258, -0.197], [-0.258, 12.26, -0.188], [-0.197, -0.188, 11.55]], "sites_fractional": [["O", 0.2807, 0.3527, 0.8965], ["Ta", 0.7558, 0.5441, 0.1277], ["Ta", 0.3404, 0.0247, 0.8838], ["Ta", 0.4857, 0.6518, 0.0466], ["O", 0.8276, 0.5936, 0.508], ["O", 0.0025, 0.4827, 0.5979], ["O", 0.4842, 0.2291, 0.236], ["Ta", 0.9626, 0.6392, 0.6263], ["Ta", 0.3363, 0.4261, 0.5103], ["O", 0.1631, 0.4288, 0.1558], ["O", 0.3876, 0.382, 0.1125], ["O", 0.2809, 0.1384, 0.7959], ["Ta", 0.0876, 0.9715, 0.3868], ["Zr", 0.4125, 0.5899, 0.756], ["O", 0.7032, 0.2381, 0.8054], ["O", 0.9716, 0.3401, 0.3451], ["O", 0.2899, 0.0997, 0.0389], ["O", 0.8418, 0.2045, 0.162], ["Ta", 0.962, 0.3657, 0.6871], ["O", 0.7901, 0.9794, 0.5779], ["Zr", 0.5152, 0.863, 0.7548], ["Ta", 0.8677, 0.9468, 0.9758], ["O", 0.0973, 0.8635, 0.7232], ["O", 0.4743, 0.2749, 0.7467], ["O", 0.3737, 0.9976, 0.2086], ["O", 0.3288, 0.6017, 0.097], ["O", 0.6907, 0.3884, 0.1506], ["O", 0.8144, 0.8052, 0.9614], ["O", 0.9125, 0.9766, 0.814], ["Ta", 0.7037, 0.6917, 0.849], ["O", 0.8953, 0.2292, 0.6179], ["O", 0.2919, 0.6838, 0.846], ["Zr", 0.4447, 0.7188, 0.4979], ["O", 0.047, 0.699, 0.5106], ["O", 0.4855, 0.0092, 0.9782], ["O", 0.0435, 0.6026, 0.3028], ["O", 0.6864, 0.0235, 0.3772], ["Ta", 0.4706, 0.1108, 0.1333], ["O", 0.586, 0.6227, 0.4785], ["O", 0.5559, 0.8659, 0.582], ["O", 0.3314, 0.8976, 0.7835], ["O", 0.5388, 0.4134, 0.5766], ["Ta", 0.6136, 0.1306, 0.8874], ["O", 0.624, 0.0636, 0.1726], ["O", 0.6408, 0.1848, 0.5676], ["O", 0.8357, 0.965, 0.1441], ["Ta", 0.0773, 0.4576, 0.2859], ["O", 0.5241, 0.7431, 0.9031], ["O", 0.6668, 0.621, 0.9986], ["Ta", 0.1794, 0.7888, 0.8433], ["O", 0.7533, 0.2184, 0.3616], ["O", 0.3265, 0.4465, 0.6996], ["Zr", 0.5144, 0.395, 0.2315], ["O", 0.6979, 0.4269, 0.3685], ["O", 0.4208, 0.7376, 0.6728], ["O", 0.0616, 0.7358, 0.9469], ["O", 0.5366, 0.2069, 0.0028], ["O", 0.5668, 0.5586, 0.1639], ["O", 0.8833, 0.7843, 0.6355], ["Ta", 0.1866, 0.9867, 0.1147], ["O", 0.7392, 0.0491, 0.947], ["O", 0.244, 0.9224, 0.3953], ["O", 0.797, 0.6456, 0.2407], ["O", 0.1304, 0.5176, 0.9534], ["O", 0.0319, 0.9826, 0.0313], ["Ta", 0.9483, 0.9227, 0.6659], ["Ta", 0.2802, 0.4619, 0.0222], ["Ta", 0.6662, 0.8971, 0.4604], ["O", 0.5149, 0.0411, 0.777], ["O", 0.2098, 0.8462, 0.1703], ["O", 0.2278, 0.9138, 0.9554], ["Ta", 0.6776, 0.5001, 0.5091], ["O", 0.6023, 0.5942, 0.7505], ["O", 0.0396, 0.9951, 0.5468], ["Ta", 0.2905, 0.2916, 0.7442], ["O", 0.8827, 0.5742, 0.0181], ["Ta", 0.6219, 0.2981, 0.6685], ["O", 0.3255, 0.7184, 0.3586], ["O", 0.9169, 0.0683, 0.3664], ["Ta", 0.8167, 0.3282, 0.2621], ["O", 0.4267, 0.5326, 0.9282], ["O", 0.8502, 0.6334, 0.7869], ["Ta", 0.3602, 0.8377, 0.2672], ["O", 0.7694, 0.7967, 0.4127], ["O", 0.9001, 0.4569, 0.1938], ["O", 0.1234, 0.053, 0.249], ["O", 0.3616, 0.5788, 0.5555], ["O", 0.6897, 0.8216, 0.7711], ["O", 0.4554, 0.7785, 0.1442], ["Zr", 0.9212, 0.7049, 0.3689], ["O", 0.1133, 0.3062, 0.7164], ["O", 0.0009, 0.8487, 0.3314], ["O", 0.4322, 0.4247, 0.3771], ["Ta", 0.7892, 0.0758, 0.2416], ["Zr", 0.8088, 0.1316, 0.504], ["Ta", 0.9944, 0.5869, 0.9015], ["O", 0.759, 0.4086, 0.6328], ["O", 0.0803, 0.6461, 0.7524], ["O", 0.3022, 0.2856, 0.5693], ["O", 0.1919, 0.4426, 0.4153], ["O", 0.938, 0.4385, 0.8258], ["O", 0.5141, 0.8498, 0.3703]]}, "run_times": ["r²SCAN and HSE06 on the channel's crystal in our DFT code (8 atoms): 26 s on 16 vCPUs (Intel Xeon).", "melt, quench and vibrations of the glass with PET-MAD, 6 runs (102 atoms): 1,715 to 2,335 s each on 4 vCPUs (AMD EPYC).", "r²SCAN relaxation of the glass in our DFT code, 6 runs (102 atoms): 155 to 706 s each on 16 vCPUs (AMD EPYC, Intel Xeon).", "levels of the glass in our DFT code, once with HSE06 and twice with dielectric-dependent PBE0, 6 runs (102 atoms): 249 to 494 s each on 16 vCPUs (AMD EPYC, Intel Xeon).", "melt and quench of the insulator on the channel with PET-MAD, 10 runs (206 atoms): 583 to 1,269 s each on 16 vCPUs (AMD EPYC, Intel Xeon).", "r²SCAN relaxation of the stack in our DFT code, 10 runs (206 atoms): 92 to 296 s each on 16 vCPUs (AMD EPYC, Intel Xeon)."]}